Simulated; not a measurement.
{"film": "amorphous In–Ga–Zn oxide (In:Ga:Zn = 5:1:6)", "defect": "one H in an oxygen vacancy", "method": "Plane-wave PAW DFT in VASP 6.6.1, with the potentials In_d, Ga_d_GW, Zn, O and H, at 450 eV, in a periodic amorphous cell of about 72 metal atoms, made self-consistent at the one k-point (¼, ¼, ¼). Each run begins with a rough one in PBEsol, which in a charged cell gives a BRMIX warning, as it starts from neutral atoms. Every run is a single point at a structure that r²SCAN relaxed in our DFT code, in a cell that a learned potential had quenched. A defect's structure is a minimum from a search about one site. It needn't be the lowest there, nor its charge the stable one. The cell has one defect for about 100 O, and a uniform background cancels any charge. Its O are matched to the perfect film's by the least movement, which also names any vacant site, and a distance from the defect is from the nearest of that site and its H. r²SCAN and LAK are meta-GGAs, and HSE06 is a screened hybrid. A quadrupole coupling, as NMR sees it, is C_Q = eQV_zz/h, where V_zz is the largest principal value in size of the electric field gradient at the nucleus, with the atoms at rest and no spin. η is that tensor's asymmetry, from 0 to 1, and near 1 the sign of C_Q means little. Q is 2.85783 for ²H, −25.58 for ¹⁷O, 772 for ¹¹⁵In, 107 for ⁷¹Ga and 122 for ⁶⁷Zn, in mb (Pyykkö, Mol. Phys. 116, 1328, 2018), the last good to 8%. The cores are frozen, so their polarisation is left out. The atoms described are any H, any hydroxyl's O, the nearest metal to any H on metal and, where electrons are trapped, the nearby metal or pair of metals whose spheres gain most s electrons in r²SCAN. Beside an H, those must also match the metals that hold the electrons in our DFT code. If that leaves no O or no metal, the most changed one is added, which is that within 4 Å whose 1s level the defect moves most, up or down. In, Ga and Zn count as bonded to O within 2.65, 2.35 and 2.5 Å, and to H within 2.45, 2.2 and 2.25, and H to O within 1.3.", "film's_making": "The film is modelled by 7 cubic, periodic and stoichiometric cells of 162 atoms, with no surface and no hydrogen of their own. A learned potential cooled each from a melt, at 10 K/ps from 1,900 to 700 K, at no pressure. 1 more of this film's cells was dropped for beginning to crystallise. r²SCAN relaxed the cells to zero pressure, though a cube keeps a shear stress of about 1 GPa, and aged them: it put a vacancy (neutral, and +2) or a proton at each O, or a hydride beside each metal atom, relaxed, undid that and relaxed again, and kept any form that was over 0.04 eV lower with no O–O or metal–metal bond. A wider search can still find lower ones. A sputtered or ALD film isn't made so, and its structure may differ.", "known_errors": "Against PySCF's r²SCAN with all electrons in 11 small molecules, the gradients at In, Ga and Zn were on average 10 to 12% too small with the usual potentials, and 2 to 4% with semicore ones, which free the next s and p shells. With either they were about 4% too small at O, and 3% too large at H. In four cells of amorphous InGaZnO₄, semicore potentials raised In's by 10%, Ga's by 9% and Zn's by 4%. No value here is corrected for that. In five defects' cells with the usual potentials, a cutoff of 600 eV or four k-points moved an element's in r²SCAN by under 1% on average. No larger cell was tried, and no second code has repeated a film.", "lab_check": "Against seven measured couplings of Zn, Ga and O in crystalline oxides and hydroxides, r²SCAN's median miss was 20%, which misses our bar of 15%, LAK's 20% and HSE06's 18%. r²SCAN's were 20 to 26% too small at three Ga, 43% at the one Zn, and up to 17% too large at three O. With semicore potentials, which we tried afterwards, its median miss was 18%. We found none at In or H, or in a film.", "series": "Quadrupole couplings: single H atoms in oxygen vacancies in amorphous In–Ga–Zn oxide (In:Ga:Zn = 5:1:6)", "cell": {"name": "cell 4, site 81", "atoms_with_no_defect": "In30 Ga6 Zn36 O90", "side_Å": 12.75, "film's_density_g/cm³": 6.14}, "charge": "+1", "hydrogen_is": "H on metal", "metals_about_the_vacant_site_in_the_perfect_film": "In2Zn2", "atoms_within_4_Å_of_the_defect_or_described_below,_by_their_numbers_in_this_cell,_xyz_in_Å": "the vacant site: 0.32 0.36 -0.34; H 161: 0.00 0.00 0.00; Zn 62: -1.31 0.05 1.06; In 1: 1.30 -1.24 0.78; O 146: -0.81 1.52 -1.84; Zn 64: 2.12 2.11 0.28; Zn 43: -0.93 2.64 -0.28; O 120: 1.99 0.55 1.71; In 20: 0.86 0.97 -2.92; O 92: -0.36 -2.49 1.03; O 104: 2.20 2.13 -1.71; O 145: -0.71 -0.32 2.88; O 103: -2.14 1.94 1.09; O 96: -2.97 -0.79 0.42; O 109: 1.39 -1.17 -2.90; O 147: 2.87 -1.52 -0.58; O 74: 0.73 3.48 0.43; Zn 71: 0.76 0.95 3.19; Zn 48: 3.92 0.08 -1.16; In 12: -2.44 0.78 -2.85; Zn 41: -3.71 1.07 0.20; O 100: -0.80 -0.13 -4.05; In 26: -2.94 -2.38 -0.97; O 82: 4.01 1.44 0.37", "nuclei": [{"nucleus": "²H of atom 161", "is": "an H on metal", "neighbours_(and_how_many_O_each_metal_has)": "Zn at 1.69 Å (3 O), In at 1.95 Å (4 O); nearest O at 2.52 and 2.68 Å", "C_Q_MHz": {"r²SCAN": 0.04, "LAK": 0.041, "HSE06": 0.042}, "η": {"r²SCAN": 0.74, "LAK": 0.77, "HSE06": 0.72}}, {"nucleus": "¹⁷O of atom 74", "is": "the most changed O within 4 Å", "neighbours_(and_how_many_O_each_metal_has)": "Zn at 1.95 Å (4 O), Zn at 1.99 Å (4 O), Zn at 2.11 Å (5 O), In at 2.16 Å (6 O)", "from_the_defect_Å": 3.24, "in_the_perfect_film": "Zn at 1.99 Å (4 O), Zn at 2.00 Å (5 O), Zn at 2.13 Å (5 O), In at 2.14 Å (6 O)", "moved_from_there_Å": 0.06, "in_the_perfect_film_in_r²SCAN": {"C_Q_MHz": 3.53, "η": 0.44}, "C_Q_MHz": {"r²SCAN": 3.41, "LAK": 3.22, "HSE06": 3.55}, "η": {"r²SCAN": 0.58, "LAK": 0.61, "HSE06": 0.56}}, {"nucleus": "⁶⁷Zn of atom 62", "is": "the nearest metal to an H on metal", "neighbours": "O at 1.95, 1.96 and 2.06 Å; H at 1.69 Å; nearest metal Zn at 2.74 Å", "from_the_defect_Å": 1.69, "in_the_perfect_film": "O at 1.98, 1.99, 2.02 and 2.08 Å; nearest metal Zn at 2.78 Å", "moved_from_there_Å": 0.17, "in_the_perfect_film_in_r²SCAN": {"C_Q_MHz": 12.6, "η": 0.06}, "C_Q_MHz": {"r²SCAN": 12.5, "LAK": 12.8, "HSE06": 13.0}, "η": {"r²SCAN": 0.9, "LAK": 0.85, "HSE06": 0.86}}], "other_atoms_within_4_Å": {"columns": "the atom (and its neighbours), its distance from the defect in Å, C_Q in MHz in the perfect film in r²SCAN, the same here in r²SCAN, LAK and HSE06, and η here in r²SCAN", "rows": ["In 1 (4 O and 1 H, was 5 O) 1.95 200 271 265 290 0.69", "O 146 (In2Zn, was In2Zn2) 2.21 1.17 4.77 4.37 5.05 0.15", "Zn 64 (4 O, was 5 O) 2.59 17.6 34.1 34.8 34.5 0.43", "Zn 43 (4 O) 2.61 18.4 16.6 16.9 17.0 0.23", "O 120 (InZn3) 2.65 -2.47 -2.51 -2.40 -2.65 0.40", "In 20 (6 O) 2.71 174 278 274 294 0.93", "O 92 (In3) 2.72 3.46 3.20 3.03 3.35 0.28", "O 104 (InGaZn) 2.92 -4.79 5.04 4.81 5.22 0.71", "O 145 (InZn3) 2.98 -1.14 -1.46 -1.35 -1.55 0.33", "O 103 (Zn4) 3.09 -2.85 -2.64 -2.52 -2.73 0.87", "O 96 (InZn3) 3.10 -2.45 -2.62 -2.41 -2.80 0.58", "O 109 (In4) 3.16 3.66 3.87 3.67 4.05 0.58", "O 147 (In2Zn2) 3.17 3.20 3.22 3.03 3.35 0.60", "Zn 71 (4 O) 3.42 13.2 -12.8 -13.1 -13.4 0.71", "Zn 48 (4 O) 3.69 15.7 14.8 15.3 15.2 0.42", "In 12 (5 O) 3.76 229 158 155 168 0.88", "Zn 41 (4 O) 3.87 -13.7 -12.3 -12.5 -12.9 0.84", "O 100 (In3Ga) 3.90 -2.19 2.11 2.08 2.15 0.74", "In 26 (5 O) 3.91 193 196 193 207 0.84", "O 82 (InZn3) 3.91 3.39 2.71 2.43 2.88 0.53"]}, "run_times": ["r²SCAN ground state, with core levels and field gradients, in VASP, 2 runs (162 atoms): 485 to 558 s each on 16 vCPUs (AMD EPYC, Intel Xeon).", "LAK ground state, with core levels and field gradients, in VASP (162 atoms): 725 s on 16 vCPUs (Intel Xeon).", "HSE06 ground state, with core levels and field gradients, in VASP (162 atoms): 2,863 s on 16 vCPUs (AMD EPYC)."]}